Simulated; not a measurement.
{"formula": "Mn3Nb(PO4)6", "space_group": "R3", "property": "surface energy and work function", "of": {"face": "(0 1 -1 2)", "terminations": ["2 O (out of 3 O), with O at 0.83 Å beneath it as cut", "O (out of 3 O), with O at 0.18 Å beneath it as cut"]}, "method": {"name": "r²SCAN on a slab", "program": "dft", "known_error": "In our r²SCAN tests on four faces of Fe and Ni, work functions were 0.25 to 1.0 eV too low, and Fe's mean surface energy matched measurement; other magnets' are untested."}, "notes": ["The slab was started in the crystal's magnetic order, and no other was tried at the face.", "The surface stress is rough: in our test on one face of a metal, it went from 0.8 to 1.9 N/m with the mesh and the thickness.", "The moments are sizes, for each element's outermost atoms, however deep those lie. Each is within a sphere whose radius is about 0.4 of its atom's shortest bond, so a change in that bond at the face changes the value by that alone.", "The cut shares one plane's atoms unevenly between the two sides, and a face that ends in a whole plane can have very different values.", "The cut breaks 4.2 Mn–O (1.87 to 1.89 Å) and 1.4 Nb–O (1.94 Å) bonds per nm², for the two new faces together.", "The slab's two sides differ, so its energy and stress are their means, and any pair of numbers is in the order of the terminations.", "The slab's atoms weren't shaken in DFT, so any distortion that orders the orbitals at the face may have been missed. In our tests with a U on six faces whose ions have a choice of orbitals, shaking lowered two surface energies, by 12 and 23%.", "The slab is bare and stoichiometric. A learned potential (PET-OMat) chose its cut and starting positions, from which r²SCAN relaxed it, with its middle held. A reconstruction may have been missed, and no other thickness was tried.", "The remaining notes are on the crystal's structure and ground state.", "Without a U, r²SCAN can turn an insulating oxide or halide with moments into a metal.", "r²SCAN can give a metal moments that are too large, or that the real one lacks, and can choose the wrong order."], "caution": "Some of these results are doubtful; see the notes after them.", "values": {"mean_surface_energy_J_per_m2": 0.68, "work_function_eV": [8.07, 8.06], "mean_tensile_surface_stress_averaged_over_directions_N_per_m": 0.8, "outer_atoms_move_out_from_slab_middle_A": [{"O": 0.1}, {"O": 0.04}], "moment_within_spheres_of_topmost_atoms_μB": [{"Mn": 2.42}, {"Mn": 2.35}], "their_moment_within_spheres_in_the_crystal_μB": [{"Mn": 2.46}, {"Mn": 2.41}]}, "structure": {"cell": {"a": 8.212, "c": 21.671}, "sites": [["Mn", "3a", 0, 0, 0], ["Mn", "3a", 0, 0, 0.2117], ["Mn", "3a", 0, 0, 0.5064], ["Nb", "3a", 0, 0, 0.7205], ["P", "9b", 0.0049, 0.2905, 0.606], ["P", "9b", 0.0137, 0.7291, 0.1104], ["O", "9b", 0.0188, 0.8221, 0.049], ["O", "9b", 0.0214, 0.1881, 0.9462], ["O", "9b", 0.076, 0.2167, 0.2606], ["O", "9b", 0.0816, 0.2163, 0.555], ["O", "9b", 0.1439, 0.4718, 0.3335], ["O", "9b", 0.1493, 0.688, 0.4375], ["O", "9b", 0.1939, 0.7369, 0.8293], ["O", "9b", 0.2104, 0.7621, 0.1233]], "relaxed_in": "r²SCAN", "starting_structure": "a calculated one from the Alexandria database", "slab": {"atoms": 68, "thickness_A": 11.9, "surface_cell": {"a": 8.21, "b": 8.64, "gamma": 90.0}}}, "ground_state": {"method": "r²SCAN", "program": "dft", "energy_above_hull_meV_per_atom": 43, "magnetic_order": "ferrimagnetic", "kind_of_order_is_decided_in_this_method": false}, "notes_on_the_results": {"notes": ["Those differ slightly, which adds to the error of any difference between the runs, and can by itself fail a check.", "In r²SCAN+U (U = 1.7 eV on Mn) the crystal is a metal. Here it's relaxed and cut without the U, which our slabs keep only for closed shells, or for magnets with a clear gap. The slab's d or f electrons may still have settled in other orbitals than the crystal's, which isn't checked directly.", "The remaining notes are on the crystal's structure and ground state.", "The magnetic order is undecided, since the lowest states are too close to rank with confidence.", "The ground state's Fermi level lies less than 0.1 eV below a gap of about 2.0 eV, with 1 hole between them for every 34 atoms. A functional without exact exchange, or a high symmetry, can spread out a carrier that the real crystal traps."]}, "run_times": {"this_property": ["The learned potential PET-OMat, first guess at the structure, which DFT may not use (34 atoms): 10 s on 4 vCPUs (AMD EPYC).", "The learned potential PET-OMat, screening and relaxations of candidate slabs, 4 runs: from 2.5 min (at most 96 atoms, 1 face) to 16 min (at most 200 atoms, 13 faces) on 16 vCPUs, summing to 25 min.", "r²SCAN relaxation in a fixed cell, 2 runs (68 atoms, 25 k-points, spin-polarised, cell with vacuum): 4.7 min (10 steps) and 16 min (12 steps) on 16 vCPUs.", "r²SCAN single point, 5 runs (spin-polarised): from 3.3 min (34 atoms, 490 k-points) to 7.1 min (34 atoms, 441 k-points) on 16 vCPUs, summing to 29 min.", "r²SCAN relaxation in a fixed cell (68 atoms, 25 k-points, spin-polarised, cell with vacuum, 7 steps): 17 min on 16 vCPUs (AMD EPYC).", "r²SCAN single point (68 atoms, 49 k-points, spin-polarised, cell with vacuum): 9.2 min on 16 vCPUs (Intel Xeon).", "Together these used 27 vCPU-hours.", "These runs were for 3 cuts of its faces together."]}}